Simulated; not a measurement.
{"formula": "PrPd2Si2", "space_group": "I4/mmm", "property": "electric field gradients and quadrupole couplings", "method": {"name": "r²SCAN", "program": "our DFT code", "known_error": "In our tests on 74 crystals, 83 quadrupole couplings of various elements lay typically 10% from the measured ones, and within 25% four times in five, though small ones can be far off."}, "notes": ["The gradients are for atoms at rest. Vzz is the tensor's principal value of largest size. A coupling is the size of eQVzz/h, for the isotope's tabulated quadrupole moment Q (Stone, IAEA, INDC(NDS)-0833, 2021).", "The gradient at Pd is what is left of large parts that cancel. In our repeats of gradients over 0.3 × 10²¹ V/m² that passed our other checks, our DFT code's and VASP's sizes differed by over a quarter at 3 of 36 sites of Pd and 12 of 55 of Pt.", "In our tests on five metals of lanthanides with 4f in the core, each relaxed in both codes, our DFT code's and VASP's gradients at atoms other than the lanthanide and Pt differed by up to a quarter, and small ones and their asymmetries by more.", "Any hyperfine field from the 4f moments of Pr is left out.", "The remaining notes are on the crystal's structure and ground state.", "Pr is calculated as trivalent, with its 4f electrons held in the core, so their moment and levels are left out. Its PAW file is pslibrary's, regenerated with an added f projector that was set by agreement with VASP."], "caution": "Some of these results are doubtful; see the notes after them.", "structure": {"cell": {"a": 4.245, "c": 9.927}, "sites": [["Pr", "2a", 0, 0, 0], ["Pd", "4d", 0, 0.5, 0.25], ["Si", "4e", 0, 0, 0.3793]], "relaxed_in": "r²SCAN", "starting_structure": "a calculated one from the Materials Project"}, "values": {"sites": {"Pr": {"Vzz_1e21_V_per_m2": null}, "Pd": {"Vzz_1e21_V_per_m2": 1.34, "asymmetry": 0.0, "Vzz_axis": "along c", "isotope": "105Pd", "quadrupole_coupling_size_MHz": 21.3, "highest_NQR_line_MHz": 6.4}, "Si": {"Vzz_1e21_V_per_m2": 1.47, "asymmetry": 0.0}}}, "ground_state": {"method": "r²SCAN", "program": "our DFT code", "energy_above_hull_meV_per_atom": 0, "magnetic_order_without_4f_moments": "none"}, "notes_on_the_results": {"notes": ["In 10²¹ V/m², Vzz comes out as −0.49 (asymmetry 0.00) at Pr. That isn't given as a value, since the 4f electrons are frozen as a round shell, which leaves out their own gradient.", "By Löwdin's projections, Pd's d orbitals hold 9.28 electrons, and dxy + dx²−y² − (dxz + dyz)/2 − dz² is +0.01, with z along the axis of Vzz. These counts move charge from anions to cations, so they compare only between sites with like neighbours, and to about 0.03 electron. A positive imbalance makes Vzz more positive, but uneven p orbitals, which aren't counted, often outweigh it.", "At Si, a coarser mesh of k-points may change the gradient by up to a quarter, or by 0.04 × 10²¹ V/m² where it is small."]}, "run_times": {"this_property": ["Our DFT code, r²SCAN single point with electric field gradients, 2 runs (5 atoms): 8 s (2,025 k-points) and 26 s (4,500 k-points) on 4 vCPUs (AMD EPYC).", "Our DFT code, r²SCAN single point (5 atoms, 972 k-points): 9 s on 4 vCPUs (AMD EPYC).", "Together these used 2.9 vCPU-minutes."]}}